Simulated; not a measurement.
{"formula": "Rb2Se5", "space_group": "P2_12_12_1", "property": "Bader charges", "method": {"name": "r²SCAN+rVV10, with Bader's analysis of the density", "program": "our DFT code", "known_error": "In our tests on over 100 crystals, our DFT code's and VASP's mean charges of an element differed by 0.01 e in the median, and by about 0.3 e at most, in perchlorates, where our DFT code's match a calculation with all the electrons."}, "notes": ["Sites are numbered by element in the order of the structure's list, and are given only where an element's atoms differ by 0.05 e or more.", "A Bader charge is not an oxidation state: in a salt it's usually smaller, and in an alloy it also counts how the atoms share the space.", "Our own script averages the atoms' charges, and gives any maximum of the density on a bond between two like atoms of a non-metal or metalloid to those atoms."], "caution": "The crystal's structure or ground state is in some doubt; see the notes after the results.", "structure": {"cell": {"a": 6.813, "b": 7.134, "c": 18.022}, "sites": [["Rb", "4a", 0.0895, 0.2448, 0.1595], ["Rb", "4a", 0.1143, 0.4152, 0.5101], ["Se", "4a", 0.0371, 0.624, 0.7958], ["Se", "4a", 0.0742, 0.747, 0.163], ["Se", "4a", 0.0781, 0.361, 0.8752], ["Se", "4a", 0.0975, 0.9212, 0.5158], ["Se", "4a", 0.2476, 0.8587, 0.8473]], "relaxed_in": "r²SCAN+rVV10", "starting_structure": "a measured one from the Crystallography Open Database"}, "values": {"mean_charges_e": {"Rb": 0.81, "Se": -0.32}, "charges_of_unlike_sites_e": {"Se1": -0.07, "Se2": -0.56, "Se3": -0.16, "Se4": -0.61, "Se5": -0.21}, "mean_basin_volumes_Å3": {"Rb": 27.6, "Se": 32.8}}, "ground_state": {"method": "r²SCAN+rVV10", "program": "our DFT code", "energy_above_hull_meV_per_atom": 0, "magnetic_order": "none"}, "notes_on_the_results": {"notes": ["The remaining notes are on the crystal's structure and ground state.", "At its size, the gap in r²SCAN+rVV10 is typically 20 to 40% too narrow, by our tests, and can be under half the real one."]}, "run_times": {"this_property": ["Our DFT code, r²SCAN+rVV10 single point with Bader charges (28 atoms, 50 k-points): 59 s on 16 vCPUs (AMD EPYC)."]}}